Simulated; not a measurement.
{"formula": "MnHBr4", "space_group": "P-1", "property": "refractive index and optical absorption", "method": {"name": "r²SCAN+U+rVV10 by independent particles, moved to HSE06's gap, without excitons, local fields, phonons or spin–orbit coupling", "program": "dft", "known_error": "We have no test on magnets, and in our tests on 54 other crystals with direct gaps over 1.2 eV, it missed the refractive index measured below the gap by 3% on average."}, "notes": ["HSE06 can hold up moments and open a false gap in a compound that is really a metal, as many with one d electron or a mixed valence are.", "The onsets share the error of HSE06's gap. In our tests on 44 magnetic insulators of 3d metals, HSE06 missed the measured gap, mostly an edge of absorption, by 0.7 eV on average, and was usually too wide.", "Coordinates of k are in the reciprocal axes of the conventional cell.", "The remaining notes are on the crystal's structure and ground state.", "In our tests on five chlorides and bromides, the gap in r²SCAN with a U was up to 1.5 eV too narrow.", "r²SCAN+U+rVV10 can choose the wrong magnetic order, or give one to a crystal that really has none."], "caution": "Some of these results are doubtful; see the notes after them.", "values": {"refractive_index_at_long_wavelengths": 2.28, "electronic_permittivity": 5.18, "refractive_index_at_589_nm": 2.27, "refractive_index_at_589_nm_by_polarisation": {"at 31° from c": 1.76, "at 32° from a": 2.3, "at 32° from b": 2.68}, "birefringence_at_long_wavelengths": 0.652, "birefringence_at_589_nm": 0.921, "abbe_number": null, "onset_of_direct_absorption_at_1_per_μm_eV": 1.58, "onset_above_band_gap_eV": 0.2, "onset_of_direct_absorption_at_10_per_μm_eV": 1.72, "direct_absorption_at_589_nm_per_μm": 16, "efficiency_of_an_ideal_solar_cell_0.5_μm_thick_by_direct_absorption_percent": 25.9}, "structure": {"cell": {"a": 6.1, "b": 6.407, "c": 7.791, "alpha": 86.12, "beta": 86.53, "gamma": 87.37}, "sites": [["Mn", "2i", 0.0108, 0.2561, 0.377], ["H", "2i", 0.4524, 0.7819, 0.8556], ["Br", "2i", 0.2324, 0.4321, 0.63], ["Br", "2i", 0.2361, 0.9219, 0.3905], ["Br", "2i", 0.2491, 0.9183, 0.8743], ["Br", "2i", 0.2534, 0.4033, 0.1465]], "relaxed_in": "r²SCAN+U+rVV10 (U = 1.7 eV on Mn)", "starting_structure": "a calculated one from the Alexandria database"}, "ground_state": {"method": "r²SCAN+U+rVV10", "program": "dft", "energy_above_hull_meV_per_atom": 62, "magnetic_order": "antiferromagnetic"}, "notes_on_the_results": {"notes": ["Every transition is moved up by 0.81 eV, which makes the least direct gap 1.57 eV, as in HSE06. The band gap in HSE06 is 1.38 eV, and without phonons nothing is absorbed between the two.", "The transition across r²SCAN+U+rVV10's least direct gap, at a point near k = (0.23, 0.3, −0.08), is weak: its Kane energy 2|p|²/m is 0.03 eV, as a mean over polarisations. No transition at that point up to 3.0 eV higher has a mean Kane energy of 1 eV.", "The polarisations' onsets lie close together: their spread, from where one reaches 1 per μm to where all do, is 0.05 eV.", "Up to 9 eV, the mean ε₂, smoothed by 0.1 eV, has 5 peaks, of which the lowest in energy and the most prominent are 4.1 at 1.9 eV, 2.8 at 3.0 eV, 3.5 at 4.7 eV and 3.1 at 7.6 eV.", "Light of 589 nm lies above the direct gap, so the index there is the real part of a complex one, which we haven't tested and which can change fast with the wavelength. The mean index doesn't rise from 656 nm to 486, where it is 2.36 and 2.19, so it has no Abbe number.", "Sunlight (AM1.5G) offers 33.6 mA/cm² above the band gap of 1.38 eV, of which a film 500 nm thick on a mirror, with no reflection at its front, absorbs 26.1 by direct transitions. With only the radiative loss of a perfect absorber with that gap, a film's efficiency would be 25.9%. That is as uncertain as the absorption near the edge.", "The shift exceeds the gap that it corrects, so the strength of the absorption near the edge is uncertain. Where that absorption is strong, the index is uncertain too, even at long wavelengths. In a magnet one shift for all transitions is crude, and those within an ion's own shell, which colour many such crystals, are missing. Local fields would lower the index and the absorption most for light polarised perpendicular to its chains.", "The remaining notes are on the crystal's structure and ground state.", "The crystal's relaxation began in space group C2/c with 12 atoms in the primitive cell, and didn't keep that symmetry.", "Against the structure on which the magnetic orders were first compared, the lowest one's relaxation strains the crystal by up to 19.3% and shifts atoms by up to 1.10 Å."]}, "run_times": {"this_property": ["HSE06 single point with band energies (12 atoms, 24 k-points, bands at 7 k-points, spin-polarised): 50 s on 16 vCPUs (Intel Xeon).", "r²SCAN+U+rVV10 single point with independent-particle optics (12 atoms, 140 k-points, 110 bands, k·p interpolation between the k-points, spin-polarised): 3.3 min on 16 vCPUs (Intel Xeon).", "r²SCAN+U+rVV10 single point with independent-particle optics (12 atoms, 140 k-points, 1 k-point for the optics, 29 empty bands, spin-polarised): 93 s on 16 vCPUs (Intel Xeon).", "Together these used 91 vCPU-minutes."]}}